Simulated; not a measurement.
{"conductor": "Cu (fcc)", "grain_boundary": "asymmetric 22.6° boundary (13 -11 3)/(7 13 -9) (Σ13)", "series": ["Asymmetric high-angle grain boundaries in Cu (fcc)", "The asymmetric 22.6° boundary (13 -11 3)/(7 13 -9) (Σ13) in cubic conductors"], "method_of_the_energies": "Plane-wave PAW DFT in our DFT code, at 0 K, without vibrations or spin–orbit coupling. The periodic cell has 145 atoms, and two boundaries about 15 Å apart, which an inversion makes alike. r²SCAN relaxed its atoms (to 0.015 eV/Å, on a coarser mesh, and without the program's test for saddles) and its third vector. The energies are single points on a mesh of 164 k-points in the whole zone, in 2 layers along the normal, with a Gaussian smearing of 0.15 eV extrapolated to none, and with the search for lower electronic states on. Those in PBEsol and RPBE are on r²SCAN's structures, scaled evenly to each method's own bulk volume. The plane waves fade out smoothly around 450 eV in r²SCAN, 450 eV in PBEsol and 450 eV in RPBE. The boundary's energy is the excess over the perfect crystal, on the same k-points in the plane, so that much of their error cancels.", "method_of_the_resistance": "Landauer transmission at zero bias between two semi-infinite perfect crystals, from plane-wave PAW DFT in our DFT code, in r²SCAN, PBEsol and LAK (the meta-GGA of Lebeda, Aschebrock and Kümmel), all on one structure. The junction's potential comes from a slab of 219 atoms, with about 15 Å or more of each crystal, k-points that span 38 Å or more, a Gaussian smearing of 0.1 eV and no search for lower electronic states. Each crystal's potential comes from a bulk run of its own. The plane waves fade out smoothly around 450 eV in r²SCAN, 360 eV in PBEsol and 570 eV in LAK. The conductance per area, G, is averaged over the electrons' energies at 300 K, with the atoms at rest, and is summed over 86 inequivalent k-points in r²SCAN, on a fixed mesh of 14×12. With G₁ and G₂ the perfect crystals' ballistic conductances, the specific resistance is 1/G − (1/G₁ + 1/G₂)/2, a formula that takes the arriving electrons' directions to be randomised. 1 fΩ m² is 10⁻¹⁵ Ω m². The junction is one boundary of the periodic cell, cut midway to the next on each side, and not relaxed again. The program's second, refined self-consistent run was left out.", "structure_found_by": "Learned potentials only proposed the structures. 2 independent searches, and one more from their best, made 4,454 trials on the learned NEP89 and PET-MAD-XS, many with annealing, that varied the grains' slide and the boundary's number of atoms. The learned PET-MAD ranked the best. r²SCAN relaxed 5 candidates, and this is the lowest that ended soundly, as the relaxation's mesh ranked them. No larger repeat was tried, and the search kept the boundary to a layer about 10 Å thick.", "tests": "These tests began from our usual meshes, which have a single layer of k-points along the normal. We tested one randomly drawn high-angle boundary in each of nine conductors, in r²SCAN. Grains about 1.7 times as thick changed the energy by at most 3%. Outside MoSi2, they changed the resistance by 4% in Cu and by under 2% in the rest. In six, 18 Å of each crystal in place of 11, and a finer sum over k-points, each changed the resistance by under 1%. MoSi2's changed by 7% with a longer slab and by 2% with a finer sum. Searches twice as long, from other seeds, changed the energy by at most 1.9% for eight boundaries in elemental metals and eight in compounds, but two of their resistances by 5 and 9%. For one boundary each in CoAl, RhAl, IrAl, NiSi and NiSi2, 22 Å of each crystal in place of 15 changed the resistance by at most 0.4%, though a crystal's potential had strayed by up to 0.5 eV. On 15 ordered grain boundaries in 11 conductors, 25 Å of each crystal in the slab changed the resistance by at most 0.5%. As a second code, SIESTA with TBtrans repeated 21 of our smaller general boundaries and faults in PBEsol, on the same structures and by the same formula. Of those, 9 had guests, and all were drawn at random. Our DFT code's whole resistance differed from SIESTA's by a median 0.9%, and by at most 19%.", "lab_check": "This method missed its lab check. As a share of what measured polycrystals show for each boundary crossed, which is itself uncertain by up to twofold, the median resistance of three to five clean general boundaries was about 110% in Al, 30% in Cu and 30% in Ni. Against less certain measurements it was about 110% in Ag, 50% in Au and 90% in Mo. In Zn the search gave too few boundaries to compare. Earlier studies by this method missed too, as real boundaries in bulk metals resisted more than the calculated ones. These energies haven't been compared with measurements.", "geometry": {"chosen": "At random, from the boundaries with unlike planes on the two sides that fit a small periodic cell, are turned by over 15° and lie over 10° from a symmetric one, leaving out those near Σ3 to Σ11. It stands for a general boundary, but isn't a draw from a real film's.", "lower grain": {"plane": "(13 -11 3)", "along_x": "[-1 -2 -3]"}, "upper grain": {"plane": "(7 13 -9)", "along_x": "[-2 -1 -3]"}, "disorientation_deg": 22.6, "that_smallest_equivalent_rotation's_axis_from_the_boundary's_normal_deg": 41, "sigma": 13, "largest_strain_of_either_grain_in_the_plane_percent": 0.0, "r²SCAN_lattice_constants_A": [3.576, 3.576, 3.576]}, "energy_J_m2": {"r²SCAN": 0.79, "PBEsol": 0.82, "RPBE": 0.64}, "resistance": {"r²SCAN": {"specific_resistance_fOhm_m2": 0.182, "conductance_per_fOhm_m2": 0.9456, "perfect_crystal's_ballistic_conductance_per_fOhm_m2": {"lower grain": 1.17, "upper grain": 1.12}, "percent_of_channels_reflected": {"lower grain": 18.9, "upper grain": 15.6}, "percent_that_must_reflect_for_want_of_a_channel_at_the_same_wavevector_of_this_cell": {"lower grain": 6.0, "upper grain": 3.0}, "change_in_the_resistance_on_every_other_k_point_percent": -0.8}, "PBEsol": {"specific_resistance_fOhm_m2": 0.183, "conductance_per_fOhm_m2": 0.946, "perfect_crystal's_ballistic_conductance_per_fOhm_m2": {"lower grain": 1.17, "upper grain": 1.12}, "percent_of_channels_reflected": {"lower grain": 19.0, "upper grain": 15.6}, "percent_that_must_reflect_for_want_of_a_channel_at_the_same_wavevector_of_this_cell": {"lower grain": 7.0, "upper grain": 3.0}, "change_in_the_resistance_on_every_other_k_point_percent": 0.0}, "LAK": {"specific_resistance_fOhm_m2": 0.185, "conductance_per_fOhm_m2": 0.9418, "perfect_crystal's_ballistic_conductance_per_fOhm_m2": {"lower grain": 1.16, "upper grain": 1.12}, "percent_of_channels_reflected": {"lower grain": 19.1, "upper grain": 15.8}, "percent_that_must_reflect_for_want_of_a_channel_at_the_same_wavevector_of_this_cell": {"lower grain": 6.0, "upper grain": 3.0}, "change_in_the_resistance_on_every_other_k_point_percent": -1.0}}, "its_range_across_methods_as_percent_of_their_mean": 1.6, "resistivity_that_one_such_boundary_across_a_line_every_10_nm_would_add_uOhm_cm": {"r²SCAN": 1.82, "PBEsol": 1.83, "LAK": 1.85}, "resistance_over_that_of_a_wall_that_scatters_every_electron_at_random": {"r²SCAN": 0.21, "PBEsol": 0.21, "LAK": 0.21}, "another_form_of_this_boundary": {"about": "In r²SCAN, the next form, as the relaxation's mesh ranked them.", "energy_J_m2": 0.79, "specific_resistance_fOhm_m2": 0.195}, "the_boundary": {"about": "In r²SCAN, against the perfect crystal with as many atoms. An atom is disturbed if its dozen or so nearest neighbours lie, as a root mean square, over 0.25 Å from their places on either side.", "repeat's_area_A2": 55.3, "excess_volume_A3_per_A2": 0.21, "disturbed_atoms_per_nm2": 38.0, "thickness_of_their_layer_A": 4.3, "change_in_pairs_within_3.05_A_per_nm2": {"Cu–Cu": -7.2}, "shortest_distances_A": {"Cu–Cu": {"here": 2.3, "in_the_bulk": 2.53}}, "roomiest_hole's_distance_to_its_atoms_A": {"here": 1.98, "in_the_bulk": 1.79}}, "structure": {"repeat_in_the_plane_A": [[6.6894, 0.0, 0.0], [-1.4335, 8.2622, 0.0]], "lower_crystal": {"fills_the_heights_below_A": 0.0, "vectors_A": [[-6.6894, 0.0, 0.0], [1.4335, -8.2622, 0.0], [-1.4335, 2.0725, 0.2068]], "atoms_A": [["Cu", 0.0, 3.095, -0.103]]}, "atoms_between_A": [["Cu", 5.248, 5.161, 0.117], ["Cu", 3.807, 7.225, 0.318], ["Cu", 3.825, 1.044, 0.508], ["Cu", 2.401, 3.129, 0.723], ["Cu", 0.955, 5.211, 0.931], ["Cu", -0.486, 7.281, 1.162], ["Cu", 6.205, 1.076, 1.294], ["Cu", 4.785, 3.137, 1.552], ["Cu", 3.341, 5.204, 1.782], ["Cu", 1.896, 7.298, 1.982], ["Cu", 1.926, 1.125, 2.164], ["Cu", 0.503, 3.216, 2.352], ["Cu", 5.725, 5.264, 2.586], ["Cu", 4.257, 7.299, 2.794], ["Cu", 4.274, 1.1, 3.001], ["Cu", 2.899, 3.193, 3.244], ["Cu", 1.462, 5.32, 3.419], ["Cu", -0.008, 7.397, 3.638], ["Cu", -0.016, 1.194, 3.679], ["Cu", 5.274, 3.239, 4.01], ["Cu", 3.802, 5.281, 4.341], ["Cu", 2.303, 7.325, 4.562], ["Cu", 2.368, 1.167, 4.722], ["Cu", 1.038, 3.401, 4.821], ["Cu", -0.441, 5.415, 5.0], ["Cu", 4.733, 7.5, 5.19], ["Cu", 4.703, 1.223, 5.432], ["Cu", 3.342, 3.253, 5.832], ["Cu", 0.353, 1.488, 5.982], ["Cu", 1.93, 5.312, 6.192], ["Cu", 5.747, 3.549, 6.369], ["Cu", 0.26, 7.221, 6.409], ["Cu", 4.441, 5.692, 6.759], ["Cu", 2.641, 7.604, 7.019], ["Cu", 2.246, 1.101, 7.411], ["Cu", 4.956, 8.2, 7.547], ["Cu", 4.552, 1.764, 7.786], ["Cu", 2.496, 3.452, 8.12], ["Cu", 0.231, 2.48, 8.151], ["Cu", 0.51, 4.993, 8.276], ["Cu", 4.863, 4.081, 8.522], ["Cu", 2.918, 5.773, 8.712], ["Cu", 1.007, 7.377, 9.002], ["Cu", 5.353, 6.447, 9.056], ["Cu", 3.404, 8.132, 9.432], ["Cu", 0.612, 0.649, 9.687], ["Cu", 2.962, 1.532, 9.78], ["Cu", 5.369, 2.257, 10.108], ["Cu", 1.079, 3.14, 10.275], ["Cu", 3.422, 3.918, 10.474], ["Cu", 5.855, 4.674, 10.68], ["Cu", 1.5, 5.541, 10.755], ["Cu", 3.897, 6.291, 11.06], ["Cu", -0.38, 7.089, 11.271], ["Cu", 1.967, 7.917, 11.433], ["Cu", 5.818, 0.418, 11.707], ["Cu", 1.526, 1.259, 11.905], ["Cu", 3.902, 2.049, 12.105], ["Cu", -0.38, 2.839, 12.336], ["Cu", 1.999, 3.678, 12.522], ["Cu", 4.398, 4.452, 12.729], ["Cu", 0.099, 5.255, 12.924], ["Cu", 2.468, 6.069, 13.101], ["Cu", 4.866, 6.846, 13.341], ["Cu", 0.56, 7.662, 13.542], ["Cu", 4.378, 0.198, 13.741], ["Cu", 0.085, 0.99, 13.97], ["Cu", 2.474, 1.81, 14.169], ["Cu", 4.867, 2.603, 14.381], ["Cu", 0.568, 3.404, 14.594], ["Cu", 2.957, 4.219, 14.783], ["Cu", 5.349, 5.005, 15.007], ["Cu", 1.043, 5.809, 15.201]], "upper_crystal": {"fills_the_heights_above_A": 15.305, "vectors_A": [[-6.6894, 0.0, 0.0], [1.4335, -8.2622, 0.0], [2.3891, 0.8014, 0.2068]], "atoms_A": [["Cu", 1.043, 5.809, 15.201]]}}, "notes_on_the_results": {"doubts": ["In r²SCAN another form, within 0.01 J/m² of this one, resists 7% more."]}, "run_times": ["r²SCAN relaxation of the bulk, in our DFT code (1 atoms): 6 s on 16 vCPUs (AMD EPYC).", "search for the boundary's low forms, on the learned potentials NEP89, PET-MAD-XS and PET-MAD, 3 runs: 1,837 to 1,918 s each on 32 vCPUs (AMD EPYC, Intel Xeon).", "r²SCAN relaxation of a form of the boundary, in our DFT code, 5 runs (143 to 155 atoms): 406 to 711 s each on 32 vCPUs (AMD EPYC).", "r²SCAN single points of the grains' perfect crystals, in our DFT code (1 atoms): 27 s on 16 vCPUs (Intel Xeon).", "r²SCAN single point of the bicrystal, in our DFT code, 2 runs (145 to 153 atoms): 89 to 158 s each on one H100.", "r²SCAN single points of the grains' perfect crystals, in our DFT code (1 atoms): 24 s on one H100.", "PBEsol relaxation of the bulk, in our DFT code (1 atoms): 6 s on 16 vCPUs (AMD EPYC).", "PBEsol single point of the bicrystal, in our DFT code (145 atoms): 123 s on one H100.", "PBEsol single points of the grains' perfect crystals, in our DFT code (1 atoms): 18 s on one H100.", "RPBE relaxation of the bulk, in our DFT code (1 atoms): 6 s on 16 vCPUs (AMD EPYC).", "RPBE single point of the bicrystal, in our DFT code (145 atoms): 133 s on one H100.", "RPBE single points of the grains' perfect crystals, in our DFT code (1 atoms): 13 s on one H100.", "r²SCAN transmission in our DFT code, 2 runs (219 to 223 atoms): 85 to 95 s each on one H100.", "PBEsol transmission in our DFT code (219 atoms): 74 s on one H100.", "LAK transmission in our DFT code (219 atoms): 102 s on one H100."]}